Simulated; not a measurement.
{"formula": "Hf4FeCo3", "space_group": "I4/mmm", "property": "relaxed structure and formation energy", "method": {"name": "r²SCAN", "program": "our DFT code", "known_error": "On magnetic metals in our tests, it missed measured formation enthalpies by 0.08 eV per atom and volumes by 2% on average. Its competing phases and elements may have used any of our builds. Put on one zero, their energies agreed within 0.13 meV per atom in nine of ten, but about one magnetic run in fifty ended in another state."}, "notes": ["A learned potential took the relaxation's first steps, and DFT finished it. No distortion of lower symmetry was looked for, except any that an order of spins or orbitals brings, so the crystal may be unstable against one.", "The values with spin–orbit coupling rest on a further run, with no atom moved and the spins started along c. All the others leave it out. In our tests on six compounds, our DFT code and VASP differed by 0.01 eV per atom on average in the coupling's effect on the formation energy.", "The hull is built from a list of measured and predicted phases of these elements, in the same method. Most of those were relaxed by a learned potential and then loosely by DFT, which in a few left the potential's cell as it was.", "In our tests the cohesive energies of 22 transition metals missed by 0.4 eV per atom on average, and a compound carries its elements' errors in proportion.", "The states at the Fermi level are averaged over about 0.1 eV.", "A label such as Co1 counts that element's sites, in the structure's order.", "The formation energy is relative to hcp Hf, ferromagnetic bcc Fe and ferromagnetic fcc Co (lower in r²SCAN than its usual form).", "Our list of phases has no other structure of this formula, so none was compared.", "r²SCAN puts the magnetic metals Cr, Fe and Co too low in energy beside many of their compounds, so one that has been made can seem unstable, most of all where that element is among its competing phases. In our tests, the formation energies of CoSb, Co₂P, Zr₂Co, HfCo₂, FeGe, FeSi and Cr₃Si lay about 0.1 to 0.2 eV per atom above measured ones, but those of Pt's alloys with Cr or Fe (CrPt₃, FePt, FePt₃ and Fe₃Pt) lay about as far below.", "r²SCAN can give a metal moments that are too large, or that the real one lacks, and can choose the wrong order."], "structure": {"cell": {"a": 4.473, "c": 12.644}, "sites": [["Hf", "8g", 0, 0.5, 0.1241], ["Fe", "2a", 0, 0, 0], ["Co", "2b", 0, 0, 0.5], ["Co", "4e", 0, 0, 0.2506]], "relaxed_in": "r²SCAN", "before_relaxation": {"source": "a calculated one from the Alexandria database", "space_group": "I4/mmm", "cell": {"a": 4.461, "c": 12.597}, "sites": [["Hf", "8g", 0, 0.5, 0.1246], ["Fe", "2a", 0, 0, 0], ["Co", "2b", 0, 0, 0.5], ["Co", "4e", 0, 0, 0.2495]]}}, "values": {"formation_energy_eV_per_atom": -0.35, "energy_above_hull_meV_per_atom": 7, "cohesive_energy_eV_per_atom": 5.89, "band_gap_eV": 0.0, "states_at_fermi_level_per_eV_per_atom": 0.42, "unenhanced_sommerfeld_coefficient_mJ_per_K2_per_mol_of_atoms": 1.0, "density_g_per_cm3": 12.43, "volume_Å3_per_atom": 15.81, "magnetic_order": "ferromagnetic", "kind_of_order_is_decided_in_this_method": true, "net_moment_μB_per_formula_unit": 3.11, "formation_energy_with_spin_orbit_eV_per_atom": -0.362, "band_gap_with_spin_orbit_eV": 0.0, "states_at_fermi_level_with_spin_orbit_per_eV_per_atom": 0.44, "dimensions_of_bonding": 3, "is_polar": false, "nearest_neighbours_Å": {"Hf–Co": 2.73, "Hf–Fe": 2.73}, "neighbours": {"Hf": "2 Fe at 2.73 Å, 6 Co (2 at 2.73, 2 at 2.74 and 2 at 2.75 Å) and 6 Hf (1 at 3.14, 4 at 3.16 and 1 at 3.18 Å)", "Fe": "8 Hf at 2.73 Å and 6 Co (4 at 3.16 and 2 at 3.17 Å)", "Co1": "8 Hf at 2.73 Å, 2 Co at 3.15 Å and 4 Fe at 3.16 Å", "Co2": "8 Hf (4 at 2.74 and 4 at 2.75 Å), 5 Co (1 at 3.15 and 4 at 3.16 Å) and 1 Fe at 3.17 Å"}, "lowest_mixture_of_other_formulas": [{"formula": "HfCo", "space_group": "Pm-3m", "share_of_atoms": 0.75, "formation_energy_eV_per_atom": -0.412, "structure_is_from": "the Materials Project"}, {"formula": "HfFe2", "space_group": "Fd-3m", "share_of_atoms": 0.188, "formation_energy_eV_per_atom": -0.256, "structure_is_from": "the Materials Project"}, {"formula": "Hf", "share_of_atoms": 0.062}], "energy_above_that_mixture_meV_per_atom": 7}, "notes_on_the_results": {"notes": ["The relaxed crystal is itself among the listed phases, one from Alexandria."]}, "run_times": {"relaxation_and_ground_state": ["The learned potential PET-OMat, first guess at the structure, which DFT may not use (8 atoms): 10 s on 4 vCPUs (AMD EPYC).", "Our DFT code, r²SCAN single point, 20 runs: from 10 s (8 atoms, 243 k-points, light settings) to 1.8 min (8 atoms, 800 k-points, spin-polarised) on 4 vCPUs (AMD EPYC), summing to 14 min.", "Our DFT code, r²SCAN single point, 6 runs (spin-polarised): from 15 s (16 atoms, 128 k-points, light settings) to 2.7 min (32 atoms, 180 k-points) on 16 vCPUs (AMD EPYC), summing to 5.0 min.", "Our DFT code, r²SCAN relaxation, 6 runs (spin-polarised): from 11 s (8 atoms, 288 k-points, 5 steps) to 3.6 min (32 atoms, 180 k-points, 4 steps) on 16 vCPUs (AMD EPYC), summing to 7.1 min.", "Our DFT code, r²SCAN single point, 2 runs (8 atoms, spin-polarised, light settings): 51 s (243 k-points) and 68 s (256 k-points) on 4 vCPUs (AMD EPYC).", "Our DFT code, r²SCAN single point with band energies (8 atoms, 800 k-points, bands at 174 k-points, spin-polarised): 36 s on 16 vCPUs (AMD EPYC).", "Our DFT code, r²SCAN single point with density of states (8 atoms, 147 k-points, 1,176-point k-mesh for the density of states, spin-polarised): 12 s on 16 vCPUs (AMD EPYC).", "Our DFT code, r²SCAN+SOC single point with density of states (8 atoms, 147 k-points, 1,176-point k-mesh for the density of states): 32 s on 16 vCPUs (AMD EPYC).", "Together these used 4.6 vCPU-hours."]}}